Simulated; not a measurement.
{"formula": "Sr6YCr(BO3)6", "space_group": "R-3", "property": "electronic permittivity and Born charges", "method": {"name": "HSE06 perturbation theory, with the ions held, on the structure from r²SCAN+U (U = 1 eV on Cr), in its magnetic order", "program": "dft", "known_error": "In our tests of HSE06 on 15 magnetic insulators, beside four in which it gave no value or didn't finish, the electronic permittivity was typically 6% from the measured one, and no crystal's mean error was much over 10%, except in two compounds of Eu, whose values were 20 and 51% too high."}, "notes": ["The indices and the reflectance, at normal incidence, hold well below the gap and above the vibrations, and the polarisability is by Clausius and Mossotti's relation. A single permittivity is a mean over directions, and the single index and the reflectance follow from the mean electronic permittivity. The principal indices are listed lowest first, and the birefringence is their spread.", "Tensors have x along a and y in the plane of a and b, and a Born tensor is that of the atom at its site's listed position, with a row for each direction of the field. An element's sites are numbered in the structure's order.", "The structure's stability wasn't tested in HSE06.", "The remaining notes are on the crystal's structure and ground state.", "In our tests on oxides, the gap in r²SCAN with a U missed measured ones by 0.5 eV on average, and was about as often too wide as too narrow.", "r²SCAN+U can choose the wrong magnetic order, or give one to a crystal that really has none."], "caution": "The crystal's structure or ground state is in some doubt; see the notes after the results.", "structure": {"cell": {"a": 12.194, "c": 9.141}, "sites": [["Sr", "18f", 0.0426, 0.4716, 0.3049], ["Y", "3a", 0, 0, 0], ["Cr", "3b", 0, 0, 0.5], ["B", "18f", 0.057, 0.1923, 0.2414], ["O", "18f", 0.0071, 0.2632, 0.1908], ["O", "18f", 0.0326, 0.8715, 0.1509], ["O", "18f", 0.0432, 0.157, 0.3874]], "relaxed_in": "r²SCAN+U (U = 1 eV on Cr)", "starting_structure": "a calculated one from the Materials Cloud three-dimensional crystals database, as copied in the data set Massive Atomic Diversity"}, "values": {"electronic_permittivity": 3.03, "refractive_index": 1.74, "principal_refractive_indices": [1.731, 1.731, 1.763], "birefringence": 0.032, "reflectance_below_the_gap": 0.073, "electronic_polarisability_Å3_per_formula_unit": 37.8, "electronic_permittivity_tensor": [[3.0, 0, 0], [0, 3.0, 0], [0, 0, 3.11]], "born_charges_e": [{"site": "Sr", "mean": 2.52, "tensor": [[2.6, 0.24, 0.05], [0.22, 2.59, 0.05], [0.09, -0.09, 2.37]]}, {"site": "Y", "mean": 3.72, "tensor": [[3.41, -0.2, 0], [0.2, 3.41, 0], [0, 0, 4.34]]}, {"site": "Cr", "mean": 3.16, "tensor": [[3.04, -0.08, 0], [0.08, 3.04, 0], [0, 0, 3.4]]}, {"site": "B", "mean": 2.1, "tensor": [[2.12, -0.78, -0.1], [-0.89, 1.39, -0.65], [-0.31, -0.41, 2.79]]}, {"site": "O1", "mean": -1.91, "tensor": [[-2.08, 0.43, -0.23], [0.6, -1.93, 0.34], [-0.25, 0.27, -1.71]]}, {"site": "O2", "mean": -1.95, "tensor": [[-1.99, -0.03, -0.35], [-0.1, -1.74, -0.1], [-0.47, -0.08, -2.12]]}, {"site": "O3", "mean": -1.91, "tensor": [[-1.44, 0.18, -0.2], [0.12, -1.67, 0.72], [-0.1, 0.67, -2.61]]}]}, "ground_state": {"method": "r²SCAN+U", "program": "dft", "energy_above_hull_meV_per_atom": 0, "magnetic_order": "ferromagnetic", "kind_of_order_is_decided_in_this_method": false}, "notes_on_the_results": {"notes": ["The remaining notes are on the crystal's structure and ground state.", "The magnetic order is undecided, since the lowest states are too close to rank with confidence. The spins lie 7.7 Å or more apart and hardly couple, so they would be paramagnetic at all but the lowest temperatures."]}, "run_times": {"this_property": ["HSE06 single point (32 atoms, 2×2×2 k-mesh, spin-polarised): 39 s on 16 vCPUs (AMD EPYC).", "HSE06 DFPT permittivity and Born charges with their ground state (32 atoms, 2×2×2 k-mesh, spin-polarised): 5.3 min on 32 vCPUs (AMD EPYC).", "Together these used 3.0 vCPU-hours."]}}